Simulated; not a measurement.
{"formula": "La2Fe9Al", "space_group": "Cmmm", "property": "plasma frequency and Fermi velocity", "method": {"name": "r²SCAN", "program": "The DFT code and BoltzTraP2 26.3.1", "known_error": "In our tests on 28 metals, its plasma frequencies missed the measured ones by 13% in the median and were mostly too high, most of all in the magnets Fe and FeSn, at 1.7 and 2.6 times the measured."}, "notes": ["BoltzTraP2 interpolated the bands from 478 irreducible k-points. The sums over the Fermi surface are at 300 K, without spin–orbit coupling. The plasma frequency is Drude's, unscreened. All electrons are taken to have one mean free path λ, which isn't calculated. Correlations that make electrons heavier are left out.", "These are the figures of the magnetic order that is given, and can change much with that order.", "The remaining notes are on the crystal's structure and ground state.", "r²SCAN puts the magnetic metals Cr, Fe and Co too low in energy beside many of their compounds, so one that has been made can seem unstable, most of all where that element is among its competing phases.", "r²SCAN can give a metal moments that are too large, or that the real one lacks, and can choose the wrong order."], "structure": {"cell": {"a": 5.184, "b": 9.181, "c": 8.042}, "sites": [["La", "4k", 0, 0, 0.2387], ["Fe", "2b", 0.5, 0, 0], ["Fe", "4e", 0.25, 0.25, 0], ["Fe", "4f", 0.25, 0.25, 0.5], ["Fe", "8n", 0, 0.3284, 0.247], ["Al", "2c", 0.5, 0, 0.5]], "relaxed_in": "r²SCAN", "starting_structure": "a guess, made by putting other elements into another crystal's structure, and relaxing or resizing it with learned potentials"}, "values": {"plasma_frequency_eV": 3.01, "rms_fermi_velocity_1e5_m_per_s": 2.53, "resistivity_times_mean_free_path_1e-16_ohm_m2": 17.7, "lowest_plasma_frequency_eV": 2.86, "highest_plasma_frequency_eV": 3.13, "resistivity_times_mean_free_path_along_best_axis_1e-16_ohm_m2": 15.3, "resistivity_times_mean_free_path_along_worst_axis_1e-16_ohm_m2": 20.1, "spin_polarisation_of_current_percent": 33}, "ground_state": {"method": "r²SCAN", "program": "dft", "energy_above_hull_meV_per_atom": 135, "magnetic_order": "ferromagnetic"}, "notes_on_the_results": {"notes": ["The plasma frequency is 3.13 eV along a, 3.05 along c and 2.86 along b, with a root mean square of 3.01.", "The resistivity times λ is 15.3 × 10⁻¹⁶ Ω m² along a, 18.4 along b and 20.1 along c, with a harmonic mean of 17.7.", "The mean plasma frequency is 2.45 eV for the majority spin and 1.75 eV for the minority spin, which add in squares. In these sums the two spins have 0.15 and 0.72 states per eV and atom, with root-mean-square velocities of 4.93 and 1.61 × 10⁵ m/s. With one relaxation time, the current's spin polarisation is 33%, in favour of the majority spin."]}, "run_times": {"this_property": ["r²SCAN single point with band energies, 6 runs (12 atoms, 480 k-points, spin-polarised): from 22 s (bands at 90 k-points) to 62 s (bands at 320 k-points) on 16 vCPUs, summing to 4.2 min.", "BoltzTraP2, band interpolation and Boltzmann transport, 3 runs (12 atoms): from 7 s (19 bands, 90 irreducible k-points) to 9 s (20 bands, 478 irreducible k-points) on 4 vCPUs (AMD EPYC), summing to 24 s.", "Together these used 69 vCPU-minutes."]}}